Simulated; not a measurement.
{"material": "amorphous Ti₀.₈Si₀.₂O₂ on SiGe", "family": "amorphous insulators on silicon, germanium and other cubic channels", "design": {"channel": "SiGe", "host": "Ti", "guest": "Si", "share": 0.2, "nitrogen": 0}, "what": "one cell of amorphous Ti₀.₈Si₀.₂O₂", "formula": "Ti28O70Si7", "method": "Quenched from the melt with the learned potential PET-MAD, which also gave the vibrations, and relaxed with its cell in r²SCAN (our DFT code). The gap with vibrations is from one snapshot, so its difference from the gap at rest is noisy. A gap is at Γ. It passes over one filled level for every 20 anions, and up to as many empty ones that are spread over fewer than ten atoms. The number of empty levels that are passed over is 1 in r²SCAN, 1 in HSE06, and in dielectric-dependent PBE0 1 at rest and 2 in the snapshot. So those four gaps may not all end on the same level. With 1 empty level passed over in each, and the same filled ones, the gaps would be 3.80, 5.03, 6.12 and 5.68 eV. Our DFT code is version 0.2.0, and VASP is version 6.6.1, in our patched build r10. PET-MAD gives forces in two ways, as the gradient of its energy and by a quicker direct prediction, which needn't agree with it. This cell was quenched with the gradient, and the glasses in the method's own check against measurements with the direct forces. The optical permittivity is from r²SCAN in VASP.", "check_against_measurements": {"summary": "This method failed its check, against internal photoemission from one group on 12 channels and photoemission from seven groups on silicon. Between channels, a change in the insulator's conduction edge over the channel's valence edge was 0.68 eV off (root mean square), where 0.5 was allowed and predicting no change gives 0.70. A change of insulator was 0.69 eV off for electrons, against 0.64, and 0.87 for holes, against 0.92. Without silica, both were about twice as far off as predicting no change. Against internal photoemission, the conduction edges of insulators other than silica lay 0.5 eV too low on silicon, on average, and 0.5 eV too high on germanium. Barriers for holes were 0.7 eV too high on average, and Al₂O₃'s and HfO₂'s on silicon 0.9 to 2.3 eV too high. Nine of the alloy channels weren't compared, SiGe among them. The channel's gap, which the barrier for electrons subtracts, is unchecked, as are the density, the permittivity and the bonds.", "properties": {}}, "caveats": ["By our own rule, a cell is partly crystallised if its cations' strongest Bragg peak is over half a perfect crystal's. Glassy ones have 0.15 to 0.4 of it, and some lie between.", "The hybrid's gaps of these glasses can miss those of real films by about 2 eV either way. Silica's is 9.9 eV against a measured 8.9 (Afanas'ev and Stesmans, 2000)."], "quench_ps": 14.4, "partly_crystallised": false, "density_g_cm3": 2.696, "optical_permittivity_zz": 3.543, "gap_ev": {"r2scan": 3.795, "hse06": 5.032, "dielectric_dependent_pbe0": 6.124, "dielectric_dependent_pbe0_with_vibrations": 5.697}, "cations": {"Si": {"anions_around": 4.0, "median_bond_angstrom": 1.627}, "Ti": {"anions_around": 4.821, "median_bond_angstrom": 1.846}}, "largest_force_left_ev_angstrom": 0.042, "structure_from_learned_potential": {"lattice_angstrom": [[11.812, 0.0, 0.0], [0.0, 11.812, 0.0], [0.0, 0.0, 11.812]], "sites_fractional": [["O", 0.8716, 0.702, 0.9977], ["O", 0.0594, 0.0154, 0.7418], ["O", 0.1529, 0.8513, 0.8729], ["O", 0.2442, 0.4178, 0.2246], ["O", 0.3941, 0.19, 0.6545], ["O", 0.2763, 0.0163, 0.7693], ["O", 0.971, 0.2999, 0.5457], ["Ti", 0.1083, 0.6524, 0.3786], ["Ti", 0.8427, 0.1282, 0.2739], ["O", 0.6589, 0.6266, 0.9177], ["Ti", 0.8583, 0.2049, 0.5782], ["O", 0.8654, 0.1229, 0.43], ["O", 0.3567, 0.5206, 0.6503], ["Ti", 0.1829, 0.2794, 0.2384], ["Ti", 0.5409, 0.4616, 0.4241], ["O", 0.7605, 0.4133, 0.7253], ["Ti", 0.4664, 0.8301, 0.1408], ["O", 0.1655, 0.4337, 0.994], ["O", 0.214, 0.7892, 0.3942], ["O", 0.6316, 0.0607, 0.0177], ["Ti", 0.5221, 0.6006, 0.975], ["Ti", 0.1404, 0.9978, 0.8834], ["Ti", 0.8258, 0.3324, 0.845], ["O", 0.3798, 0.952, 0.1096], ["O", 0.8134, 0.9445, 0.0692], ["O", 0.5343, 0.5026, 0.0897], ["Ti", 0.2523, 0.0269, 0.1497], ["O", 0.2641, 0.1788, 0.1553], ["O", 0.1567, 0.8411, 0.6527], ["O", 0.8452, 0.6938, 0.2466], ["Si", 0.2343, 0.532, 0.5806], ["O", 0.9627, 0.0709, 0.1967], ["O", 0.5305, 0.6512, 0.6735], ["O", 0.1987, 0.1732, 0.8927], ["Ti", 0.9464, 0.6927, 0.1335], ["O", 0.0679, 0.9569, 0.4634], ["Si", 0.788, 0.8334, 0.6838], ["O", 0.2075, 0.9832, 0.2877], ["O", 0.9788, 0.7015, 0.4326], ["Si", 0.6916, 0.9849, 0.1159], ["O", 0.6559, 0.4599, 0.5255], ["O", 0.8371, 0.271, 0.231], ["O", 0.816, 0.7147, 0.7463], ["Ti", 0.0363, 0.5055, 0.9234], ["Ti", 0.8052, 0.6365, 0.8789], ["Ti", 0.3734, 0.7157, 0.4068], ["Si", 0.1926, 0.9253, 0.4095], ["O", 0.0847, 0.6322, 0.8673], ["O", 0.7117, 0.0651, 0.2259], ["O", 0.4862, 0.6068, 0.4326], ["Ti", 0.5865, 0.1994, 0.9758], ["O", 0.9796, 0.5237, 0.0944], ["Ti", 0.9652, 0.9709, 0.0799], ["Ti", 0.3399, 0.1656, 0.7988], ["O", 0.6952, 0.2707, 0.8936], ["O", 0.8138, 0.934, 0.7754], ["O", 0.0062, 0.8327, 0.1272], ["O", 0.7469, 0.4404, 0.1206], ["O", 0.8764, 0.4971, 0.8821], ["O", 0.7139, 0.2543, 0.5817], ["O", 0.2552, 0.5966, 0.4589], ["O", 0.1478, 0.6059, 0.6525], ["Ti", 0.1093, 0.4923, 0.2028], ["Si", 0.4171, 0.6122, 0.7377], ["O", 0.1015, 0.6559, 0.2189], ["O", 0.1421, 0.9993, 0.0485], ["O", 0.1603, 0.2355, 0.3823], ["O", 0.2144, 0.3955, 0.5693], ["O", 0.8475, 0.9051, 0.3607], ["O", 0.8662, 0.8447, 0.5687], ["Si", 0.6679, 0.3749, 0.6331], ["Ti", 0.1235, 0.2728, 0.5263], ["O", 0.3245, 0.7103, 0.7613], ["O", 0.9016, 0.3087, 0.9901], ["O", 0.6109, 0.8797, 0.1505], ["O", 0.5784, 0.2875, 0.1002], ["O", 0.8915, 0.0563, 0.6169], ["O", 0.0778, 0.5006, 0.3538], ["Ti", 0.9164, 0.9698, 0.4837], ["O", 0.4385, 0.3677, 0.4867], ["O", 0.9757, 0.0315, 0.9283], ["Ti", 0.9142, 0.0501, 0.7825], ["O", 0.4112, 0.7581, 0.2659], ["Ti", 0.5803, 0.7366, 0.5527], ["O", 0.6576, 0.8386, 0.6393], ["O", 0.1567, 0.1535, 0.6067], ["O", 0.8771, 0.2083, 0.7585], ["O", 0.0612, 0.3864, 0.8149], ["O", 0.4559, 0.1712, 0.8961], ["Ti", 0.4013, 0.3412, 0.6374], ["Ti", 0.8343, 0.7531, 0.3914], ["Ti", 0.1834, 0.3294, 0.8812], ["Ti", 0.1931, 0.9935, 0.6369], ["O", 0.309, 0.3299, 0.7869], ["Si", 0.6158, 0.4106, 0.1517], ["O", 0.0461, 0.3404, 0.1889], ["O", 0.2753, 0.9764, 0.5057], ["O", 0.5428, 0.364, 0.6911], ["O", 0.4417, 0.5481, 0.8554], ["O", 0.7012, 0.7101, 0.4543], ["Ti", 0.1717, 0.7306, 0.7581], ["O", 0.5895, 0.4168, 0.2859], ["Ti", 0.888, 0.3726, 0.1235], ["O", 0.4599, 0.7309, 0.0261], ["O", 0.4521, 0.8074, 0.4987]]}, "structure_after_r2scan": {"lattice_angstrom": [[11.627, -0.097, 0.179], [-0.097, 11.901, 0.051], [0.179, 0.051, 11.828]], "sites_fractional": [["O", 0.8759, 0.7043, 0.0042], ["O", 0.0587, 0.0097, 0.7358], ["O", 0.1467, 0.8468, 0.87], ["O", 0.245, 0.4241, 0.2174], ["O", 0.4042, 0.1914, 0.654], ["O", 0.2782, 0.0157, 0.765], ["O", 0.9746, 0.2946, 0.5392], ["Ti", 0.1099, 0.655, 0.3822], ["Ti", 0.8394, 0.1322, 0.2742], ["O", 0.6548, 0.635, 0.9258], ["Ti", 0.8579, 0.2014, 0.5773], ["O", 0.8648, 0.1189, 0.4289], ["O", 0.3551, 0.5183, 0.6533], ["Ti", 0.1862, 0.2825, 0.2307], ["Ti", 0.5476, 0.4641, 0.4239], ["O", 0.7747, 0.4105, 0.7164], ["Ti", 0.461, 0.8322, 0.1384], ["O", 0.1611, 0.419, 0.9778], ["O", 0.2149, 0.7906, 0.3958], ["O", 0.6356, 0.0693, 0.0182], ["Ti", 0.5134, 0.602, 0.9799], ["Ti", 0.1388, 0.993, 0.8779], ["Ti", 0.8391, 0.3376, 0.8385], ["O", 0.38, 0.9563, 0.1058], ["O", 0.8132, 0.9463, 0.0673], ["O", 0.5273, 0.5055, 0.0953], ["Ti", 0.2506, 0.029, 0.1448], ["O", 0.2627, 0.1806, 0.145], ["O", 0.1677, 0.8388, 0.6501], ["O", 0.8467, 0.6878, 0.252], ["Si", 0.2331, 0.5306, 0.5839], ["O", 0.9605, 0.0786, 0.1911], ["O", 0.535, 0.6421, 0.6767], ["O", 0.1919, 0.1681, 0.8854], ["Ti", 0.9513, 0.6953, 0.138], ["O", 0.07, 0.956, 0.4688], ["Si", 0.7865, 0.8333, 0.6905], ["O", 0.2019, 0.9818, 0.2831], ["O", 0.9797, 0.7011, 0.4411], ["Si", 0.6905, 0.9895, 0.1145], ["O", 0.6659, 0.4598, 0.5209], ["O", 0.8297, 0.2746, 0.234], ["O", 0.8178, 0.7166, 0.7531], ["Ti", 0.0317, 0.5015, 0.9267], ["Ti", 0.8049, 0.6415, 0.888], ["Ti", 0.3772, 0.7146, 0.4109], ["Si", 0.1944, 0.9258, 0.4069], ["O", 0.086, 0.6269, 0.8722], ["O", 0.7095, 0.0636, 0.2275], ["O", 0.4882, 0.6061, 0.4327], ["Ti", 0.588, 0.2046, 0.972], ["O", 0.9838, 0.5238, 0.097], ["Ti", 0.9662, 0.9734, 0.0807], ["Ti", 0.3411, 0.1647, 0.796], ["O", 0.7029, 0.2765, 0.8917], ["O", 0.8099, 0.9332, 0.781], ["O", 0.0045, 0.8377, 0.1379], ["O", 0.7446, 0.4431, 0.1164], ["O", 0.8693, 0.5012, 0.888], ["O", 0.7126, 0.253, 0.5805], ["O", 0.2553, 0.5979, 0.4626], ["O", 0.1456, 0.6037, 0.6571], ["Ti", 0.1066, 0.4939, 0.2119], ["Si", 0.4165, 0.6063, 0.7418], ["O", 0.1041, 0.657, 0.2227], ["O", 0.1436, 0.996, 0.043], ["O", 0.1697, 0.2371, 0.3754], ["O", 0.2111, 0.3963, 0.5684], ["O", 0.8501, 0.8997, 0.3625], ["O", 0.8662, 0.8452, 0.5737], ["Si", 0.6753, 0.3762, 0.6299], ["Ti", 0.1291, 0.2704, 0.5207], ["O", 0.3268, 0.7069, 0.7634], ["O", 0.9069, 0.3136, 0.992], ["O", 0.6075, 0.882, 0.1446], ["O", 0.5723, 0.2916, 0.0956], ["O", 0.8859, 0.0539, 0.617], ["O", 0.0762, 0.5025, 0.3613], ["Ti", 0.9146, 0.9686, 0.4844], ["O", 0.4426, 0.3698, 0.4881], ["O", 0.9762, 0.0306, 0.9256], ["Ti", 0.9131, 0.0494, 0.7812], ["O", 0.4144, 0.7627, 0.2698], ["Ti", 0.5801, 0.7367, 0.5606], ["O", 0.6548, 0.8371, 0.6484], ["O", 0.1633, 0.1541, 0.6036], ["O", 0.8799, 0.205, 0.7551], ["O", 0.0364, 0.3802, 0.8113], ["O", 0.4556, 0.1738, 0.8936], ["Ti", 0.4071, 0.3421, 0.6388], ["Ti", 0.8367, 0.7502, 0.3948], ["Ti", 0.1662, 0.3198, 0.8654], ["Ti", 0.197, 0.9922, 0.6319], ["O", 0.3023, 0.3259, 0.7788], ["Si", 0.6109, 0.4122, 0.1493], ["O", 0.0452, 0.3422, 0.194], ["O", 0.2805, 0.9799, 0.4971], ["O", 0.5483, 0.3712, 0.6931], ["O", 0.4375, 0.5438, 0.8603], ["O", 0.7009, 0.708, 0.4608], ["Ti", 0.1729, 0.729, 0.7574], ["O", 0.589, 0.4141, 0.2849], ["Ti", 0.8857, 0.3752, 0.1242], ["O", 0.448, 0.7304, 0.0278], ["O", 0.45, 0.8031, 0.5075]]}, "run_times": ["r²SCAN and HSE06 on the channel's crystal in our DFT code (8 atoms): 40 s on 16 vCPUs (AMD EPYC).", "melt and quench of the insulator on the channel with PET-MAD, 10 runs (224 atoms): 943 to 1,345 s each on 16 vCPUs (AMD EPYC).", "r²SCAN relaxation of the stack in our DFT code, 10 runs (224 atoms): 167 to 336 s each on 16 vCPUs (AMD EPYC).", "melt, quench and vibrations of the glass with PET-MAD, on its energy's gradient, 6 runs (105 atoms): 3,309 to 5,382 s each on 4 vCPUs (AMD EPYC, Intel Xeon).", "r²SCAN relaxation of the glass in our DFT code, 6 runs (105 atoms): 160 to 700 s each on 16 vCPUs (AMD EPYC).", "levels of the glass in our DFT code, once with HSE06 and twice with dielectric-dependent PBE0, 6 runs (105 atoms): 289 to 649 s each on 16 vCPUs (AMD EPYC, Intel Xeon)."]}